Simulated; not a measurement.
{"formula": "BeCr2PaO6", "space_group": "P1", "property": "relaxed structure and formation energy", "method": {"name": "r²SCAN+U (U = 1 eV on Cr)", "program": "dft", "known_error": "On oxides and halides with a U in our tests, it missed measured formation enthalpies by 0.03 eV per atom and volumes by 1% on average."}, "notes": ["The values with spin–orbit coupling rest on a further run, with no atom moved and the spins started along c. All the others leave it out. With Pa to Cm we haven't tested the coupling's effect on the formation energy against measurement, and it can differ much between functionals and between programs.", "The hull is built from a list of measured and predicted phases of these elements, in the same method. Most of those were relaxed by a learned potential and then loosely by DFT, which in a few left the potential's cell as it was.", "The energies of the metals with a U, and of O₂, F₂ and Cl₂, each have a shift that is fitted to measured formation enthalpies.", "A label such as Cr1 counts that element's sites, in the structure's order.", "The formation energy is relative to hcp Be, Cr's fitted energy, tetragonal Pa and O₂'s fitted energy.", "Our list of phases has no other structure of this formula, so none was compared.", "Few compounds of Pa have been made, so a missing competing phase is likelier than usual.", "Protactinium has no stable isotope, so this crystal is radioactive.", "Its gap is called direct or indirect in the zone of the magnetic cell, which is twice as large as the crystal's primitive cell and folds its bands.", "In our tests on oxides, the gap in r²SCAN with a U missed measured ones by 0.5 eV on average, and was about as often too wide as too narrow.", "With spin–orbit coupling a gap in r²SCAN+U is usually too narrow, so it needn't be nearer the real one than the gap without.", "r²SCAN+U can choose the wrong magnetic order, or give one to a crystal that really has none."], "caution": "Some of these results are doubtful; see the notes after them.", "values": {"formation_energy_eV_per_atom": -2.701, "energy_above_hull_meV_per_atom": 291, "band_gap_eV": 1.45, "gap_is_direct": false, "least_direct_gap_eV": 1.49, "density_g_per_cm3": 6.55, "volume_Å3_per_atom": 11.15, "magnetic_order": "antiferromagnetic", "kind_of_order_is_decided_in_this_method": true, "net_moment_μB_per_formula_unit": 0.0, "formation_energy_with_spin_orbit_eV_per_atom": -2.711, "band_gap_with_spin_orbit_eV": 1.34, "dimensions_of_bonding": 3, "is_polar": true, "nearest_neighbours_Å": {"Be–O": 1.6, "Cr–O": 1.9, "Pa–O": 2.03}, "neighbours": {"Be": "3 O (1 at 1.60, 1 at 1.64 and 1 at 1.65 Å) [BeO₃ trigonal plane]", "Cr1": "6 O at 1.90 to 2.11 Å [CrO₆ octahedron, uneven bonds, angles 83 to 103°]", "Cr2": "6 O (4 at 2.03 to 2.11 and 2 at 2.39 to 2.47 Å) [CrO₆ octahedron, uneven bonds, angles 79 to 101°]", "Pa": "6 O at 2.03 to 2.52 Å [PaO₆ octahedron, uneven bonds, angles 71 to 109°; 2 more O at 3.24 to 3.26 Å]", "O1": "2 Cr at 1.90 and 2.47 Å and 1 Pa at 2.03 Å", "O2 and O5": "1 Be at 1.64 to 1.65 Å, 2 Cr at 2.03 to 2.11 Å and 1 Pa at 2.32 to 2.52 Å", "O3 and O4": "2 Cr at 1.95 to 2.07 Å and 1 Pa at 2.09 to 2.12 Å", "O6": "1 Be at 1.60 Å, 2 Cr at 2.09 and 2.39 Å and 1 Pa at 2.27 Å"}, "shortest_distances_of_other_pairs_Å": {"Cr–Pa": 3.02, "Be–Cr": 3.11, "Be–Pa": 3.42, "Cr–Cr": 3.64}, "lowest_mixture_of_other_formulas": [{"formula": "BeCr2O4", "space_group": "Pnma", "share_of_atoms": 0.583, "formation_energy_eV_per_atom": -2.584, "structure_is_from": "the Materials Project"}, {"formula": "Pa2O5", "space_group": "R-3m", "share_of_atoms": 0.35, "formation_energy_eV_per_atom": -3.954, "structure_is_from": "our own calculations"}, {"formula": "BeO", "space_group": "P6_3mc", "share_of_atoms": 0.033, "formation_energy_eV_per_atom": -3.052, "structure_is_from": "the Materials Project"}, {"formula": "Cr", "share_of_atoms": 0.033}], "energy_above_that_mixture_meV_per_atom": 291}, "structure": {"cell": {"a": 5.22, "b": 5.045, "c": 5.528, "alpha": 89.72, "beta": 65.63, "gamma": 60.31}, "sites": [["Be", "1a", 0, 0, 0], ["Cr", "1a", 0.5044, 0.7548, 0.2339], ["Cr", "1a", 0.4875, 0.2757, 0.7582], ["Pa", "1a", 0.9224, 0.5412, 0.6146], ["O", "1a", 0.0606, 0.1157, 0.4202], ["O", "1a", 0.3466, 0.6925, 0.9688], ["O", "1a", 0.3784, 0.5165, 0.4839], ["O", "1a", 0.6247, 0.8974, 0.4798], ["O", "1a", 0.7253, 0.9597, 0.9571], ["O", "1a", 0.9541, 0.3347, 0.9737]], "relaxed_in": "r²SCAN+U (U = 1 eV on Cr)", "before_relaxation": {"source": "a calculated one from the Alexandria database", "space_group": "P1", "cell": {"a": 5.099, "b": 5.119, "c": 5.722, "alpha": 89.79, "beta": 63.76, "gamma": 60.67}, "sites": [["Be", "1a", 0, 0, 0], ["Cr", "1a", 0.4994, 0.751, 0.2473], ["Cr", "1a", 0.5096, 0.2515, 0.7473], ["Pa", "1a", 0.9037, 0.5436, 0.6369], ["O", "1a", 0.0192, 0.1085, 0.475], ["O", "1a", 0.3409, 0.6908, 0.9786], ["O", "1a", 0.3926, 0.4918, 0.4813], ["O", "1a", 0.6339, 0.8754, 0.4801], ["O", "1a", 0.711, 0.9664, 0.9726], ["O", "1a", 0.989, 0.3233, 0.9721]]}}, "notes_on_the_results": {"notes": ["DFT reaches this structure both by itself and after a learned potential has taken the relaxation's first steps. No distortion of lower symmetry was looked for, except any that an order of spins or orbitals brings, so the crystal may be unstable against one.", "Through its 3 O, Be shares corners with 6 Cr and 3 Pa. Through its 6 O, Cr1 shares a face with 1 Pa, and corners with 3 Be, 6 Cr (Cr–O–Cr 123 to 145°) and 3 Pa. Through its 6 O, Cr2 shares edges with 3 Pa, and corners with 3 Be and 6 Cr (Cr–O–Cr 123 to 145°). Through its 6 O, Pa shares a face with 1 Cr, edges with 3 Cr, and corners with 3 Be and 3 Cr.", "The lowest calculated mixture of competing phases rests on the fitted energy of Cr, with which that metal's compounds are usually off by 0.1 eV for each of its atoms, and seldom by over 0.3. Alloys and other metal-rich compounds of Cr are left out in r²SCAN+U, and one of them might lower the mixture.", "Occupations of the d shells' natural orbitals, out of 1 for each spin, with U = 1 eV on Cr: Cr1, majority 0.98 × 2, 0.97, 0.30 × 2 and minority 0.25, 0.23, 0.10 × 2, 0.09; Cr2, majority 0.98, 0.97, 0.95, 0.90, 0.26 and minority 0.18, 0.10, 0.06, 0.05, 0.04.", "The electrons with a U may settle in several states, and this is the lowest that a search found in this cell."]}, "run_times": {"relaxation_and_ground_state": ["The learned potential PET-OMat, first guess at the structure, which DFT may not use (10 atoms): 11 s on 4 vCPUs (AMD EPYC).", "r²SCAN+U single point, 15 runs (spin-polarised): from 22 s (20 atoms, 24 k-points, light settings) to 2.3 min (10 atoms, 100 k-points) on 4 vCPUs (Intel Xeon), summing to 18 min.", "r²SCAN+U single point, 18 runs (spin-polarised): from 6 s (20 atoms, 40 k-points, light settings) to 79 s (10 atoms, 392 k-points) on 16 vCPUs, summing to 8.8 min.", "r²SCAN+U search for the lowest filling of the orbitals, 3 runs (spin-polarised, light settings): from 23 s (20 atoms, 12 k-points) to 39 s (10 atoms, 3×3×3 k-mesh) on 4 vCPUs (Intel Xeon), summing to 99 s.", "r²SCAN+U relaxation, 4 runs (spin-polarised): from 56 s to 2.0 min (both of those: 10 atoms, 100 k-points, 10 steps) on 16 vCPUs, summing to 6.0 min.", "r²SCAN+U single point with band energies, 3 runs (20 atoms, spin-polarised): from 17 s (32 k-points, bands at 13 k-points) to 2.8 min (196 k-points, bands at 51 k-points) on 16 vCPUs, summing to 4.5 min.", "r²SCAN+U+SOC single point with band energies, 2 runs (20 atoms, 32 k-points): 4.0 min (bands at 13 k-points) and 57 min (with a search for the band edges over many further k-points) on 16 vCPUs (Intel Xeon).", "Together these used 23 vCPU-hours."]}}